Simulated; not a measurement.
{"material": "monolayer MoSSe (Se side down) on Ir(110)", "family": "contacts to monolayer semiconductors", "design": {"channel": "Se-down-MoSSe", "contact": "Ir", "face": "(110)"}, "system": "monolayer MoSSe (Se side down) on Ir(110)", "channel": "MoSSe (Se side down)", "contact": "Ir", "contact_structure": "fcc", "contact_face": "(110)", "method": "One unstrained sheet on a slab of the contact, relaxed in r²SCAN+rVV10 by our DFT code, with 0.1 eV of Gaussian smearing, from a structure that the learned potential PET-MAD had chosen and relaxed. The Fermi level and the electrostatic potential are from r²SCAN+rVV10 single points in our DFT code. The work of separation is from r²SCAN+rVV10 single points on the whole and its two parts, in our DFT code. The free sheet's HSE06 band edges, from our DFT code, with corrections for spin–orbit coupling and the k-mesh from r²SCAN+rVV10 in VASP 6.6.1 (our patched build), are placed by the electrostatic potential at the sheet's innermost atoms. The values are the cells' weighted mean. The sheet can shift the work function even of this contact's underside, so that is taken from a single point on each bare slab, with the contact's atoms left in place, in r²SCAN+rVV10 in our DFT code. The change in the vacuum level is counted from that bare underside too, so it includes any change that the sheet makes by moving the contact's top atoms.", "check_against_measurements": {"summary": "Against published spectra of 18 monolayers on clean conductors (such as those of Bruix et al.), hole barriers were 0.20 eV off (root mean square, and 0.64 at worst), and the change from one channel to another 0.13 eV off, while three monolayer transistors' electron barriers (Xing et al. and Liu et al.) were 0.16 to 0.63 eV under the calculated ones. The change from one contact to another is much less sure: in those spectra it was 0.23 eV off, no better than predicting no change (0.20), and in devices, mostly of thicker flakes that were calculated as one sheet, it was 0.34 eV off against 0.42, a gain that rests on one laboratory's series, with only 5 of 14 large calculated changes measured at half their size or more. One more measured contact gave no result, as its relaxation didn't settle. A later comparison, with one spectrum each of MoSSe, WSSe, PtTe₂, phosphorene, arsenene and PbI₂ (such as that of Sakano et al.), was worse: their hole barriers were 0.38 eV off (0.73 for phosphorene), and a change of channel 0.41 eV, against 0.73 for predicting none. Beyond those, only the dichalcogenides of Mo and W, PtSe₂, InSe and GaSe were compared. The other properties, the metallic compounds and most of the other contacts weren't.", "properties": {"electron barrier": {"bar": "missed, with an error of 0.23 eV in a change of contact in spectra, against 0.20 for predicting no change, though it met the bar in devices and, over all the spectra, for a change of channel", "least_change_taken_as_resolved": "0.45 eV"}, "hole barrier": {"bar": "missed, with an error of 0.23 eV in a change of contact in spectra, against 0.20 for predicting no change, though it met the bar in devices and, over all the spectra, for a change of channel", "least_change_taken_as_resolved": "0.45 eV"}}, "failed": {"a barrier's change between two contacts, against spectra": "an error in a change of 0.23 eV, against a bar of 0.40 and 0.20 for predicting no change, though it beat that against devices"}}, "limits": "This is an ideal, clean and static contact to an undoped sheet, unlike a metal that is evaporated straight onto one. The free sheet's edges are moved rigidly, which leaves out the contact's screening of the gap and the mixing of their states. Barriers read from transistors can be far lower. Only pure Fe, Co and Ni have spin, and no charge density wave is looked for, though a contact's free top layer can relax into one. A thin slab's work function and the change in its vacuum level swing with its thickness, and the sheet can settle differently on each slab. Here the two slabs' changes are 0.04 eV apart (0.8% of the work function).", "notes": ["its edges are moved with the potential at its middle, so once carriers enter a band that lies on one side, the barriers can be off by about 0.3 eV"], "caution": "Some of these results are doubtful; see the notes after them.", "definitions": "The electron barrier is the sheet's conduction edge less the Fermi level, and the hole barrier the Fermi level less its valence edge. The spacing is between the two facing planes of atoms. The work of separation parts the two without letting either relax.", "free_sheet": {"structure": "Janus 2H", "lattice_A": [3.237, 3.237], "ionisation_energy_eV": 5.588, "electron_affinity_eV": 3.641}, "values": {"electron_barrier_eV": 0.969, "hole_barrier_eV": 0.978, "work_function_of_slab_underside_eV": 4.981, "vacuum_level_change_on_adding_sheet_eV": 0.288, "rigid_work_of_separation_J_per_m2": 1.873, "spacing_between_outer_planes_A": 2.292}, "cells": [{"contact_thickness": "6 planes", "contact_strains": [0.0341, -0.0149], "area_A2": 63.51, "weight": 0.5, "values": {"electron_barrier_eV": 0.936, "hole_barrier_eV": 1.011, "work_function_of_slab_underside_eV": 4.929, "vacuum_level_change_on_adding_sheet_eV": 0.307, "rigid_work_of_separation_J_per_m2": 1.931, "spacing_between_outer_planes_A": 2.301}, "largest_force_eV_per_A": 0.021, "structure_from_learned_potential": {"cell_A": [[0.0, 5.606, 0.0], [-11.328, -2.803, 0.0], [0.0, 0.0, 26.161]], "symbols": ["Mo", "S", "Se", "Mo", "S", "Se", "Mo", "S", "Se", "Mo", "S", "Se", "Mo", "S", "Se", "Mo", "S", "Se", "Mo", "S", "Se", "Ir", "Ir", "Ir", "Ir", "Ir", "Ir", "Ir", "Ir", "Ir", "Ir", "Ir", "Ir", "Ir", "Ir", "Ir", "Ir", "Ir", "Ir", "Ir", "Ir", "Ir", "Ir", "Ir", "Ir", "Ir", "Ir", "Ir", "Ir", "Ir", "Ir", "Ir", "Ir", "Ir", "Ir", "Ir", "Ir"], "positions_A": [[-9.734, 3.817, 17.595], [-9.742, 5.657, 19.159], [-9.785, 5.65, 15.878], [-6.479, 3.8, 17.586], [-6.516, 5.662, 19.127], [-6.562, 5.657, 15.897], [-8.152, 6.586, 17.609], [-8.108, 8.475, 19.121], [-8.102, 8.453, 15.934], [-3.24, 3.783, 17.612], [-3.282, 5.672, 19.125], [-3.285, 5.65, 15.938], [-4.908, 6.602, 17.588], [-4.877, 8.464, 19.129], [-4.824, 8.459, 15.894], [-0.032, 3.772, 17.629], [-0.03, 5.677, 19.131], [-0.031, 5.643, 15.961], [-1.654, 6.62, 17.598], [-1.648, 8.46, 19.161], [-1.612, 8.451, 15.881], [-0.003, 0.002, 13.554], [-3.741, 0.0, 13.555], [-7.497, -0.002, 13.572], [0.004, 2.8, 13.585], [-3.831, 2.802, 13.575], [-7.593, 2.804, 13.556], [-9.44, 1.388, 12.287], [-1.888, 4.191, 12.288], [-5.663, 4.203, 12.28], [-9.439, -1.387, 12.291], [-1.89, 1.417, 12.292], [-5.666, 1.402, 12.28], [-7.552, 0.0, 10.963], [0.0, 2.803, 10.963], [-3.776, 2.803, 10.963], [-7.552, 2.803, 10.963], [0.0, 0.0, 10.963], [-3.776, 0.0, 10.963], [-5.664, -1.402, 9.573], [-9.44, -1.402, 9.573], [-1.888, 1.402, 9.573], [-5.664, 1.402, 9.573], [-9.44, 1.402, 9.573], [-1.888, 4.204, 9.573], [-3.776, 2.803, 8.182], [-7.552, 2.803, 8.182], [0.0, 0.0, 8.182], [-3.776, 0.0, 8.182], [-7.552, 0.0, 8.182], [0.0, 2.803, 8.182], [-1.888, 1.402, 7.0], [-5.664, 1.402, 7.0], [-9.44, 1.402, 7.0], [-1.888, 4.204, 7.0], [-5.664, -1.402, 7.0], [-9.44, -1.402, 7.0]]}, "structure_after_dft": {"cell_A": [[0.0, 5.606, 0.0], [-11.328, -2.803, 0.0], [0.0, 0.0, 26.161]], "symbols": ["Mo", "S", "Se", "Mo", "S", "Se", "Mo", "S", "Se", "Mo", "S", "Se", "Mo", "S", "Se", "Mo", "S", "Se", "Mo", "S", "Se", "Ir", "Ir", "Ir", "Ir", "Ir", "Ir", "Ir", "Ir", "Ir", "Ir", "Ir", "Ir", "Ir", "Ir", "Ir", "Ir", "Ir", "Ir", "Ir", "Ir", "Ir", "Ir", "Ir", "Ir", "Ir", "Ir", "Ir", "Ir", "Ir", "Ir", "Ir", "Ir", "Ir", "Ir", "Ir", "Ir"], "positions_A": [[-9.731, 3.816, 17.564], [-9.75, 5.656, 19.119], [-9.792, 5.653, 15.829], [-6.477, 3.804, 17.568], [-6.524, 5.67, 19.091], [-6.589, 5.66, 15.871], [-8.16, 6.595, 17.594], [-8.107, 8.483, 19.086], [-8.079, 8.454, 15.896], [-3.232, 3.79, 17.599], [-3.283, 5.681, 19.087], [-3.306, 5.649, 15.9], [-4.912, 6.608, 17.567], [-4.869, 8.471, 19.094], [-4.799, 8.462, 15.869], [-0.035, 3.773, 17.607], [-0.03, 5.679, 19.084], [-0.03, 5.641, 15.917], [-1.659, 6.622, 17.565], [-1.642, 8.459, 19.123], [-1.611, 8.456, 15.825], [-0.002, 0.003, 13.556], [-3.734, -0.0, 13.558], [-7.482, -0.005, 13.58], [0.007, 2.8, 13.592], [-3.844, 2.798, 13.583], [-7.6, 2.802, 13.56], [-9.442, 1.398, 12.288], [-1.888, 4.2, 12.291], [-5.659, 4.205, 12.276], [-9.434, -1.393, 12.287], [-1.892, 1.41, 12.29], [-5.669, 1.403, 12.275], [-7.552, 0.0, 10.961], [0.0, 2.803, 10.961], [-3.776, 2.803, 10.961], [-7.552, 2.803, 10.961], [0.0, 0.0, 10.961], [-3.776, 0.0, 10.961], [-5.664, -1.402, 9.607], [-9.44, -1.402, 9.607], [-1.888, 1.402, 9.607], [-5.664, 1.402, 9.607], [-9.44, 1.402, 9.607], [-1.888, 4.204, 9.607], [-3.776, 2.803, 8.191], [-7.552, 2.803, 8.191], [0.0, 0.0, 8.191], [-3.776, 0.0, 8.191], [-7.552, 0.0, 8.191], [0.0, 2.803, 8.191], [-1.888, 1.402, 7.03], [-5.664, 1.402, 7.03], [-9.44, 1.402, 7.03], [-1.888, 4.204, 7.03], [-5.664, -1.402, 7.03], [-9.44, -1.402, 7.03]]}}, {"contact_thickness": "7 planes", "contact_strains": [0.0341, -0.0149], "area_A2": 63.51, "weight": 0.5, "values": {"electron_barrier_eV": 1.003, "hole_barrier_eV": 0.944, "work_function_of_slab_underside_eV": 5.033, "vacuum_level_change_on_adding_sheet_eV": 0.269, "rigid_work_of_separation_J_per_m2": 1.814, "spacing_between_outer_planes_A": 2.282}, "largest_force_eV_per_A": 0.017, "structure_from_learned_potential": {"cell_A": [[0.0, 5.606, 0.0], [-11.328, -2.803, 0.0], [0.0, 0.0, 27.528]], "symbols": ["Mo", "S", "Se", "Mo", "S", "Se", "Mo", "S", "Se", "Mo", "S", "Se", "Mo", "S", "Se", "Mo", "S", "Se", "Mo", "S", "Se", "Ir", "Ir", "Ir", "Ir", "Ir", "Ir", "Ir", "Ir", "Ir", "Ir", "Ir", "Ir", "Ir", "Ir", "Ir", "Ir", "Ir", "Ir", "Ir", "Ir", "Ir", "Ir", "Ir", "Ir", "Ir", "Ir", "Ir", "Ir", "Ir", "Ir", "Ir", "Ir", "Ir", "Ir", "Ir", "Ir", "Ir", "Ir", "Ir", "Ir", "Ir", "Ir"], "positions_A": [[-9.727, 3.82, 18.964], [-9.733, 5.661, 20.527], [-9.774, 5.653, 17.247], [-6.474, 3.804, 18.955], [-6.505, 5.665, 20.496], [-6.551, 5.66, 17.264], [-8.14, 6.589, 18.978], [-8.102, 8.478, 20.49], [-8.097, 8.456, 17.302], [-3.235, 3.786, 18.978], [-3.273, 5.676, 20.492], [-3.275, 5.653, 17.305], [-4.898, 6.606, 18.956], [-4.871, 8.468, 20.496], [-4.82, 8.462, 17.262], [-0.024, 3.776, 18.996], [-0.022, 5.681, 20.5], [-0.023, 5.646, 17.328], [-1.646, 6.622, 18.966], [-1.642, 8.464, 20.528], [-1.604, 8.454, 17.249], [-0.002, 0.002, 14.927], [-3.745, 0.0, 14.929], [-7.507, -0.003, 14.951], [0.002, 2.801, 14.971], [-3.82, 2.802, 14.954], [-7.587, 2.804, 14.93], [-9.441, 1.383, 13.671], [-1.887, 4.186, 13.671], [-5.662, 4.202, 13.663], [-9.439, -1.382, 13.676], [-1.889, 1.421, 13.676], [-5.666, 1.401, 13.663], [-7.552, 0.0, 12.301], [0.0, 2.803, 12.301], [-3.776, 2.803, 12.301], [-7.552, 2.803, 12.301], [0.0, 0.0, 12.301], [-3.776, 0.0, 12.301], [-5.664, -1.402, 10.949], [-9.44, -1.402, 10.949], [-1.888, 1.402, 10.949], [-5.664, 1.402, 10.949], [-9.44, 1.402, 10.949], [-1.888, 4.204, 10.949], [-3.776, 2.803, 9.591], [-7.552, 2.803, 9.591], [0.0, 0.0, 9.591], [-3.776, 0.0, 9.591], [-7.552, 0.0, 9.591], [0.0, 2.803, 9.591], [-1.888, 1.402, 8.214], [-5.664, 1.402, 8.214], [-9.44, 1.402, 8.214], [-1.888, 4.204, 8.214], [-5.664, -1.402, 8.214], [-9.44, -1.402, 8.214], [0.0, 0.0, 7.0], [-3.776, 0.0, 7.0], [-7.552, 0.0, 7.0], [0.0, 2.803, 7.0], [-3.776, 2.803, 7.0], [-7.552, 2.803, 7.0]]}, "structure_after_dft": {"cell_A": [[0.0, 5.606, 0.0], [-11.328, -2.803, 0.0], [0.0, 0.0, 27.528]], "symbols": ["Mo", "S", "Se", "Mo", "S", "Se", "Mo", "S", "Se", "Mo", "S", "Se", "Mo", "S", "Se", "Mo", "S", "Se", "Mo", "S", "Se", "Ir", "Ir", "Ir", "Ir", "Ir", "Ir", "Ir", "Ir", "Ir", "Ir", "Ir", "Ir", "Ir", "Ir", "Ir", "Ir", "Ir", "Ir", "Ir", "Ir", "Ir", "Ir", "Ir", "Ir", "Ir", "Ir", "Ir", "Ir", "Ir", "Ir", "Ir", "Ir", "Ir", "Ir", "Ir", "Ir", "Ir", "Ir", "Ir", "Ir", "Ir", "Ir"], "positions_A": [[-9.724, 3.823, 18.93], [-9.74, 5.664, 20.479], [-9.779, 5.654, 17.183], [-6.47, 3.81, 18.935], [-6.512, 5.676, 20.457], [-6.567, 5.664, 17.234], [-8.146, 6.598, 18.954], [-8.102, 8.487, 20.45], [-8.077, 8.46, 17.263], [-3.227, 3.793, 18.957], [-3.269, 5.684, 20.449], [-3.291, 5.655, 17.265], [-4.9, 6.614, 18.934], [-4.86, 8.478, 20.458], [-4.803, 8.467, 17.232], [-0.024, 3.777, 18.964], [-0.021, 5.683, 20.447], [-0.021, 5.647, 17.28], [-1.646, 6.627, 18.929], [-1.632, 8.466, 20.481], [-1.6, 8.457, 17.178], [-0.001, -0.0, 14.921], [-3.748, -0.001, 14.931], [-7.519, -0.003, 14.962], [0.002, 2.801, 14.997], [-3.807, 2.799, 14.965], [-7.583, 2.802, 14.932], [-9.442, 1.387, 13.658], [-1.887, 4.189, 13.66], [-5.658, 4.205, 13.652], [-9.436, -1.382, 13.66], [-1.891, 1.422, 13.66], [-5.67, 1.404, 13.65], [-7.552, 0.0, 12.301], [0.0, 2.803, 12.301], [-3.776, 2.803, 12.301], [-7.552, 2.803, 12.301], [0.0, 0.0, 12.301], [-3.776, 0.0, 12.301], [-5.664, -1.402, 10.965], [-9.44, -1.402, 10.965], [-1.888, 1.402, 10.965], [-5.664, 1.402, 10.965], [-9.44, 1.402, 10.965], [-1.888, 4.204, 10.965], [-3.776, 2.803, 9.616], [-7.552, 2.803, 9.616], [0.0, 0.0, 9.616], [-3.776, 0.0, 9.616], [-7.552, 0.0, 9.616], [0.0, 2.803, 9.616], [-1.888, 1.402, 8.235], [-5.664, 1.402, 8.235], [-9.44, 1.402, 8.235], [-1.888, 4.204, 8.235], [-5.664, -1.402, 8.235], [-9.44, -1.402, 8.235], [0.0, 0.0, 7.029], [-3.776, 0.0, 7.029], [-7.552, 0.0, 7.029], [0.0, 2.803, 7.029], [-3.776, 2.803, 7.029], [-7.552, 2.803, 7.029]]}}], "notes_on_the_results": {"notes": ["the sheet is polar, so its ionisation energy and affinity are those of the side that faces the contact; on the free sheet's far side the vacuum level differs from that side's by +0.74 eV, in r²SCAN+rVV10", "the sheet is chemically bound, by over 1 J/m², so mixed states may lie in its gap, and the barriers only say where the free sheet's edges would lie"]}, "run_times": ["starting structure from the learned potential PET-MAD, 2 runs (57 to 63 atoms): 45 to 55 s each on 16 vCPUs (AMD EPYC).", "r²SCAN+rVV10 relaxation in our DFT code, 2 runs (57 to 63 atoms): 577 to 689 s each on 16 vCPUs (Intel Xeon).", "r²SCAN+rVV10 single point in our DFT code, 2 runs (57 to 63 atoms): 125 to 177 s each on 16 vCPUs (AMD EPYC).", "r²SCAN+rVV10 single points on the whole and its two parts in our DFT code, 2 runs (57 to 63 atoms): 196 to 343 s each on 16 vCPUs (AMD EPYC, Intel Xeon).", "single point in r²SCAN+rVV10, in our DFT code, 2 runs (36 to 42 atoms): 133 to 414 s each on 8 vCPUs (AMD EPYC, Intel Xeon)."]}